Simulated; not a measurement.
{"formula": "Fr2LiMnO4", "space_group": "Cmc2_1", "property": "magnetic ground state among collinear orders", "method": {"name": "r²SCAN+U (U = 1.7 eV on Mn)", "program": "dft", "known_error": "On oxides and halides with a U in our tests, it told rightly whether a magnet has a net moment or is an antiferromagnet in 158 of 184, missed measured ordered moments by 0.3 μB on average, and gave an order to 10 of 11 that really have none."}, "notes": ["The moments are spins alone, and a site's is that within a sphere whose radius is about 0.4 of its atom's shortest bond.", "A label such as O1 counts that element's sites, in the structure's order.", "The values with spin–orbit coupling rest on a further run, with no atom moved and the spins started along c. All the others leave it out.", "Nearly all the compounds of Fr from which the hull is built are copies of like elements' compounds, so a missing competing phase is likelier than usual.", "In our tests on oxides, the gap in r²SCAN with a U missed measured ones by 0.5 eV on average, and was about as often too wide as too narrow."], "caution": "Some of these results are doubtful; see the notes after them.", "values": {"magnetic_order": "antiferromagnetic", "kind_of_order_is_decided_in_this_method": false, "net_moment_μB_per_formula_unit": 0.0, "site_moments_μB": {"Mn": [1.55, -1.55], "O1": [0.04, -0.04], "O2": [0.04, -0.04]}, "with_spin_orbit": {"sizes_of_spin_moments_μB": {"Mn": 1.55}}, "without_it_on_the_same_k_points": {"sizes_of_spin_moments_μB": {"Mn": 1.55}}, "list_of_orders": [{"order": "the ground state's order (spins opposed in all of the Mn–Mn pairs at 5.27 Å and all at 6.53 Å)", "energy_meV_per_magnetic_atom": -0.2}, {"order": "spins opposed in all of the Mn–Mn pairs at 5.27 Å and none at 6.53 Å", "energy_meV_per_magnetic_atom": -0.2}, {"order": "spins opposed in half of the Mn–Mn pairs at 5.27 Å and none at 6.53 Å", "energy_meV_per_magnetic_atom": -0.2}, {"order": "spins opposed in half of the Mn–Mn pairs at 5.27 Å and all at 6.53 Å", "energy_meV_per_magnetic_atom": -0.2}, {"order": "parallel spins", "energy_meV_per_magnetic_atom": 0}]}, "structure": {"cell": {"a": 6.064, "b": 12.461, "c": 8.289}, "sites": [["Fr", "4a", 0, 0.0742, 0], ["Fr", "4a", 0, 0.3942, 0.1393], ["Li", "4a", 0, 0.2095, 0.4176], ["Mn", "4a", 0, 0.2976, 0.6991], ["O", "4a", 0, 0.1651, 0.6467], ["O", "4a", 0, 0.3582, 0.5153], ["O", "8b", 0.2317, 0.329, 0.8022]], "relaxed_in": "r²SCAN+U (U = 1.7 eV on Mn)", "starting_structure": "a guess, made by putting other elements into another crystal's structure, with its cell estimated from like compounds, by learned potentials and a fit to DFT's volumes"}, "ground_state": {"method": "r²SCAN+U", "program": "dft", "energy_above_hull_meV_per_atom": 0}, "notes_on_the_results": {"notes": ["By their coarse meshes of k-points, the list's energies can be several meV off.", "The lowest orders that were compared lie within 1 meV per magnetic atom of each other, so in this method the crystal would order only below about 10 K, if at all, unless other pairs of spins couple more strongly.", "The magnetic order is undecided, since the lowest states are too close to rank with confidence. One of them has a net moment of 2.0 μB per formula unit, and the values are for another. Spins are opposed in all of the Mn–Mn pairs at 5.27 Å and in none at 6.06 Å. The spins form alternating (001) layers, 4.1 Å apart.", "This is the lowest state found from ten collinear starts. The list's distances and energies, per Mn, are from rougher runs with fewer k-points, on the structure relaxed from parallel spins. With the full k-points, and relaxed only where that promised a gain, this state lies 0.2 meV per Mn below parallel spins. Relaxing this order promised next to no gain, so its structure is the one to which the parallel start relaxed. The gap depends on the order: in r²SCAN+U and on the same k-points, another state, with a net moment of 2.0 μB per formula unit, has a gap that is 0.06 eV narrower. In the rougher runs, an opposed order at 0.0 meV per Mn has a gap in r²SCAN+U that is 0.20 eV wider than parallel spins'. The list leaves out further states, from −0.1 up.", "The electrons with a U may settle in several states, and this is the lowest that a search found in this cell."]}}